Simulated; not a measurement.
{"series": "X–H → bare X + H in a nearby bond (X is the site's own atom), at the dangling bond that H109 leaves in a stack of SiO₂ on Si(001) (model 3), and in stacks of the same bonding, by the channel's share of Ge", "what_changes": "the channel's share of Ge", "about": "These values are gathered from the members' own records, and the series may have further members that aren't given here. A pair of members is compared in the methods that have both. The methods disagree on it if two put it in opposite orders, each by more than any stated margin, and it's otherwise too close to tell if one is within that margin. Signs are counted likewise. A percentage is null where the mean size is within the margin. Agreement between methods doesn't show that they're right.", "quantities": [{"quantity": "the barrier from the start, in eV", "methods_and_checks": [{"for": ["0%: a dangling bond on Si, backed by three Si (a model of the Pb1 centre), with Si"], "about": "Plane-wave PAW DFT, with waves that fade out about a cutoff of 510 eV and end at 561, the one k-point (¼, ¼, ¼) and 0.01 eV of Gaussian smearing. A learned potential proposed each route, and r²SCAN and HSE06 each relaxed its ends and its elastic band, unless a member's note says otherwise. The other hybrids are single points on HSE06's path, and the other functionals on r²SCAN's. Each member has its own lowest route, so the partner atoms can differ, as well as what the series changes. A route has a start and an end. Each is this route's own local minimum, with the reactants or the products side by side, and their lowest form can lie well under it. Against 10 measured activation energies of H₂'s reaction with dangling bonds and of the H's loss, with zero-point terms, HSE06 was 0.35 eV off on average (16% of their size). That missed our marks, but beat predicting no change between like cases. The others' mean misses were: HISS 0.36 eV (17%), r²SCAN 0.39 eV (18%). At the Si and Ge of a channel, its barriers counted from H₂ in the gas were on average 0.33 eV too low (21%), and its energies to free an H atom 0.48 eV too high (18%). Some of the measured barriers count from H₂ dissolved in the oxide, which could move that first error by 0.1 eV (6%) either way. Those are all in Si, SiGe, SiC or SiO₂, and no other material's, passivant's or step's energy was checked. On SiO₂ on Si(001) (model 3): The disorder of so small a cell leaves a built-in field of about 0.5 V/nm in the film, in HSE06, which shifts its levels with depth."}, {"for": ["25%: a dangling bond on Si, backed by two Si and one Ge (a model of the Pb1 centre), with Si₀.₇₅Ge₀.₂₅"], "about": "Plane-wave PAW DFT, with waves that fade out about a cutoff of 510 eV and end at 561, the one k-point (¼, ¼, ¼) and 0.01 eV of Gaussian smearing. A learned potential proposed each route, and r²SCAN and HSE06 each relaxed its ends and its elastic band, unless a member's note says otherwise. The other hybrids are single points on HSE06's path, and the other functionals on r²SCAN's. Each member has its own lowest route, so the partner atoms can differ, as well as what the series changes. A route has a start and an end. Each is this route's own local minimum, with the reactants or the products side by side, and their lowest form can lie well under it. Against 10 measured activation energies of H₂'s reaction with dangling bonds and of the H's loss, with zero-point terms, HSE06 was 0.35 eV off on average (16% of their size). That missed our marks, but beat predicting no change between like cases. The others' mean misses were: HISS 0.36 eV (17%), r²SCAN 0.39 eV (18%). At the Si and Ge of a channel, its barriers counted from H₂ in the gas were on average 0.33 eV too low (21%), and its energies to free an H atom 0.48 eV too high (18%). Some of the measured barriers count from H₂ dissolved in the oxide, which could move that first error by 0.1 eV (6%) either way. Those are all in Si, SiGe, SiC or SiO₂, and no other material's, passivant's or step's energy was checked. On SiO₂ on strained Si₀.₇₅Ge₀.₂₅(001): The disorder of so small a cell leaves a built-in field of about 0.5 V/nm in the film, in HSE06, which shifts its levels with depth. The alloy's order has two planes of pure Si and two of half Ge in turn, which a trend with depth will follow. The three planes beside interface 2 have no Ge."}, {"for": ["50%: a dangling bond on Si, backed by two Si and one Ge (a model of the Pb1 centre), with Si₀.₅Ge₀.₅"], "about": "Plane-wave PAW DFT, with waves that fade out about a cutoff of 510 eV and end at 561, the one k-point (¼, ¼, ¼) and 0.01 eV of Gaussian smearing. A learned potential proposed each route, and r²SCAN and HSE06 each relaxed its ends and its elastic band, unless a member's note says otherwise. The other hybrids are single points on HSE06's path, and the other functionals on r²SCAN's. Each member has its own lowest route, so the partner atoms can differ, as well as what the series changes. A route has a start and an end. Each is this route's own local minimum, with the reactants or the products side by side, and their lowest form can lie well under it. Against 10 measured activation energies of H₂'s reaction with dangling bonds and of the H's loss, with zero-point terms, HSE06 was 0.35 eV off on average (16% of their size). That missed our marks, but beat predicting no change between like cases. The others' mean misses were: HISS 0.36 eV (17%), r²SCAN 0.39 eV (18%). At the Si and Ge of a channel, its barriers counted from H₂ in the gas were on average 0.33 eV too low (21%), and its energies to free an H atom 0.48 eV too high (18%). Some of the measured barriers count from H₂ dissolved in the oxide, which could move that first error by 0.1 eV (6%) either way. Those are all in Si, SiGe, SiC or SiO₂, and no other material's, passivant's or step's energy was checked. On SiO₂ on strained Si₀.₅Ge₀.₅(001): The disorder of so small a cell leaves a built-in field of about 0.5 V/nm in the film, in HSE06, which shifts its levels with depth."}], "members": [{"member": "0%: a dangling bond on Si, backed by three Si (a model of the Pb1 centre), with Si", "HSE06": 2.6, "HISS": 2.87, "r²SCAN": 2.51, "RPBE": 2.36}, {"member": "25%: a dangling bond on Si, backed by two Si and one Ge (a model of the Pb1 centre), with Si₀.₇₅Ge₀.₂₅", "HSE06": 2.67, "HISS": 2.94, "r²SCAN": 2.59, "RPBE": 2.42}, {"member": "50%: a dangling bond on Si, backed by two Si and one Ge (a model of the Pb1 centre), with Si₀.₅Ge₀.₅", "HSE06": 2.65, "HISS": 2.92, "r²SCAN": 2.57, "RPBE": 2.39}], "agreement": {"margin": 0.05, "all methods": {"on_each_member's_sign": {"agree": 3, "disagree": 0}, "on_each_pair's_order": {"agree": 1, "disagree": 0, "too_close_to_tell": 2}}, "HISS against HSE06": {"on_each_member's_sign": {"agree": 3, "disagree": 0}, "on_each_pair's_order": {"agree": 1, "disagree": 0, "too_close_to_tell": 2}, "mean_difference": 0.27, "mean_absolute_difference_as_percent_of_the_mean_size": 10.2, "mean_absolute_difference_in_changes_between_members_as_percent_of_their_mean_size": null}, "r²SCAN against HSE06": {"on_each_member's_sign": {"agree": 3, "disagree": 0}, "on_each_pair's_order": {"agree": 1, "disagree": 0, "too_close_to_tell": 2}, "mean_difference": -0.0833, "mean_absolute_difference_as_percent_of_the_mean_size": 3.2, "mean_absolute_difference_in_changes_between_members_as_percent_of_their_mean_size": null}, "RPBE against HSE06": {"on_each_member's_sign": {"agree": 3, "disagree": 0}, "on_each_pair's_order": {"agree": 1, "disagree": 0, "too_close_to_tell": 2}, "mean_difference": -0.25, "mean_absolute_difference_as_percent_of_the_mean_size": 9.5, "mean_absolute_difference_in_changes_between_members_as_percent_of_their_mean_size": null}}}, {"quantity": "the reverse barrier, in eV", "methods_and_checks": [{"for": ["0%: a dangling bond on Si, backed by three Si (a model of the Pb1 centre), with Si"], "about": "Plane-wave PAW DFT, with waves that fade out about a cutoff of 510 eV and end at 561, the one k-point (¼, ¼, ¼) and 0.01 eV of Gaussian smearing. A learned potential proposed each route, and r²SCAN and HSE06 each relaxed its ends and its elastic band, unless a member's note says otherwise. The other hybrids are single points on HSE06's path, and the other functionals on r²SCAN's. Each member has its own lowest route, so the partner atoms can differ, as well as what the series changes. A route has a start and an end. Each is this route's own local minimum, with the reactants or the products side by side, and their lowest form can lie well under it. Against 10 measured activation energies of H₂'s reaction with dangling bonds and of the H's loss, with zero-point terms, HSE06 was 0.35 eV off on average (16% of their size). That missed our marks, but beat predicting no change between like cases. The others' mean misses were: HISS 0.36 eV (17%), r²SCAN 0.39 eV (18%). At the Si and Ge of a channel, its barriers counted from H₂ in the gas were on average 0.33 eV too low (21%), and its energies to free an H atom 0.48 eV too high (18%). Some of the measured barriers count from H₂ dissolved in the oxide, which could move that first error by 0.1 eV (6%) either way. Those are all in Si, SiGe, SiC or SiO₂, and no other material's, passivant's or step's energy was checked. On SiO₂ on Si(001) (model 3): The disorder of so small a cell leaves a built-in field of about 0.5 V/nm in the film, in HSE06, which shifts its levels with depth."}, {"for": ["25%: a dangling bond on Si, backed by two Si and one Ge (a model of the Pb1 centre), with Si₀.₇₅Ge₀.₂₅"], "about": "Plane-wave PAW DFT, with waves that fade out about a cutoff of 510 eV and end at 561, the one k-point (¼, ¼, ¼) and 0.01 eV of Gaussian smearing. A learned potential proposed each route, and r²SCAN and HSE06 each relaxed its ends and its elastic band, unless a member's note says otherwise. The other hybrids are single points on HSE06's path, and the other functionals on r²SCAN's. Each member has its own lowest route, so the partner atoms can differ, as well as what the series changes. A route has a start and an end. Each is this route's own local minimum, with the reactants or the products side by side, and their lowest form can lie well under it. Against 10 measured activation energies of H₂'s reaction with dangling bonds and of the H's loss, with zero-point terms, HSE06 was 0.35 eV off on average (16% of their size). That missed our marks, but beat predicting no change between like cases. The others' mean misses were: HISS 0.36 eV (17%), r²SCAN 0.39 eV (18%). At the Si and Ge of a channel, its barriers counted from H₂ in the gas were on average 0.33 eV too low (21%), and its energies to free an H atom 0.48 eV too high (18%). Some of the measured barriers count from H₂ dissolved in the oxide, which could move that first error by 0.1 eV (6%) either way. Those are all in Si, SiGe, SiC or SiO₂, and no other material's, passivant's or step's energy was checked. On SiO₂ on strained Si₀.₇₅Ge₀.₂₅(001): The disorder of so small a cell leaves a built-in field of about 0.5 V/nm in the film, in HSE06, which shifts its levels with depth. The alloy's order has two planes of pure Si and two of half Ge in turn, which a trend with depth will follow. The three planes beside interface 2 have no Ge."}, {"for": ["50%: a dangling bond on Si, backed by two Si and one Ge (a model of the Pb1 centre), with Si₀.₅Ge₀.₅"], "about": "Plane-wave PAW DFT, with waves that fade out about a cutoff of 510 eV and end at 561, the one k-point (¼, ¼, ¼) and 0.01 eV of Gaussian smearing. A learned potential proposed each route, and r²SCAN and HSE06 each relaxed its ends and its elastic band, unless a member's note says otherwise. The other hybrids are single points on HSE06's path, and the other functionals on r²SCAN's. Each member has its own lowest route, so the partner atoms can differ, as well as what the series changes. A route has a start and an end. Each is this route's own local minimum, with the reactants or the products side by side, and their lowest form can lie well under it. Against 10 measured activation energies of H₂'s reaction with dangling bonds and of the H's loss, with zero-point terms, HSE06 was 0.35 eV off on average (16% of their size). That missed our marks, but beat predicting no change between like cases. The others' mean misses were: HISS 0.36 eV (17%), r²SCAN 0.39 eV (18%). At the Si and Ge of a channel, its barriers counted from H₂ in the gas were on average 0.33 eV too low (21%), and its energies to free an H atom 0.48 eV too high (18%). Some of the measured barriers count from H₂ dissolved in the oxide, which could move that first error by 0.1 eV (6%) either way. Those are all in Si, SiGe, SiC or SiO₂, and no other material's, passivant's or step's energy was checked. On SiO₂ on strained Si₀.₅Ge₀.₅(001): The disorder of so small a cell leaves a built-in field of about 0.5 V/nm in the film, in HSE06, which shifts its levels with depth."}], "members": [{"member": "0%: a dangling bond on Si, backed by three Si (a model of the Pb1 centre), with Si", "HSE06": 0.56, "HISS": 0.66, "r²SCAN": 0.54, "RPBE": 0.49}, {"member": "25%: a dangling bond on Si, backed by two Si and one Ge (a model of the Pb1 centre), with Si₀.₇₅Ge₀.₂₅", "HSE06": 0.63, "HISS": 0.74, "r²SCAN": 0.62, "RPBE": 0.54}, {"member": "50%: a dangling bond on Si, backed by two Si and one Ge (a model of the Pb1 centre), with Si₀.₅Ge₀.₅", "HSE06": 0.67, "HISS": 0.77, "r²SCAN": 0.65, "RPBE": 0.57}], "agreement": {"margin": 0.05, "all methods": {"on_each_member's_sign": {"agree": 3, "disagree": 0}, "on_each_pair's_order": {"agree": 1, "disagree": 0, "too_close_to_tell": 2}}, "HISS against HSE06": {"on_each_member's_sign": {"agree": 3, "disagree": 0}, "on_each_pair's_order": {"agree": 2, "disagree": 0, "too_close_to_tell": 1}, "mean_difference": 0.103, "mean_absolute_difference_as_percent_of_the_mean_size": 16.7, "mean_absolute_difference_in_changes_between_members_as_percent_of_their_mean_size": 9.1}, "r²SCAN against HSE06": {"on_each_member's_sign": {"agree": 3, "disagree": 0}, "on_each_pair's_order": {"agree": 2, "disagree": 0, "too_close_to_tell": 1}, "mean_difference": -0.0167, "mean_absolute_difference_as_percent_of_the_mean_size": 2.7, "mean_absolute_difference_in_changes_between_members_as_percent_of_their_mean_size": 9.1}, "RPBE against HSE06": {"on_each_member's_sign": {"agree": 3, "disagree": 0}, "on_each_pair's_order": {"agree": 1, "disagree": 0, "too_close_to_tell": 2}, "mean_difference": -0.0867, "mean_absolute_difference_as_percent_of_the_mean_size": 14.0, "mean_absolute_difference_in_changes_between_members_as_percent_of_their_mean_size": 27.3}}}, {"quantity": "the reaction energy, in eV", "methods_and_checks": [{"for": ["0%: a dangling bond on Si, backed by three Si (a model of the Pb1 centre), with Si"], "about": "Plane-wave PAW DFT, with waves that fade out about a cutoff of 510 eV and end at 561, the one k-point (¼, ¼, ¼) and 0.01 eV of Gaussian smearing. A learned potential proposed each route, and r²SCAN and HSE06 each relaxed its ends and its elastic band, unless a member's note says otherwise. The other hybrids are single points on HSE06's path, and the other functionals on r²SCAN's. Each member has its own lowest route, so the partner atoms can differ, as well as what the series changes. A route has a start and an end. Each is this route's own local minimum, with the reactants or the products side by side, and their lowest form can lie well under it. Against 10 measured activation energies of H₂'s reaction with dangling bonds and of the H's loss, with zero-point terms, HSE06 was 0.35 eV off on average (16% of their size). That missed our marks, but beat predicting no change between like cases. The others' mean misses were: HISS 0.36 eV (17%), r²SCAN 0.39 eV (18%). At the Si and Ge of a channel, its barriers counted from H₂ in the gas were on average 0.33 eV too low (21%), and its energies to free an H atom 0.48 eV too high (18%). Some of the measured barriers count from H₂ dissolved in the oxide, which could move that first error by 0.1 eV (6%) either way. Those are all in Si, SiGe, SiC or SiO₂, and no other material's, passivant's or step's energy was checked. On SiO₂ on Si(001) (model 3): The disorder of so small a cell leaves a built-in field of about 0.5 V/nm in the film, in HSE06, which shifts its levels with depth."}, {"for": ["25%: a dangling bond on Si, backed by two Si and one Ge (a model of the Pb1 centre), with Si₀.₇₅Ge₀.₂₅"], "about": "Plane-wave PAW DFT, with waves that fade out about a cutoff of 510 eV and end at 561, the one k-point (¼, ¼, ¼) and 0.01 eV of Gaussian smearing. A learned potential proposed each route, and r²SCAN and HSE06 each relaxed its ends and its elastic band, unless a member's note says otherwise. The other hybrids are single points on HSE06's path, and the other functionals on r²SCAN's. Each member has its own lowest route, so the partner atoms can differ, as well as what the series changes. A route has a start and an end. Each is this route's own local minimum, with the reactants or the products side by side, and their lowest form can lie well under it. Against 10 measured activation energies of H₂'s reaction with dangling bonds and of the H's loss, with zero-point terms, HSE06 was 0.35 eV off on average (16% of their size). That missed our marks, but beat predicting no change between like cases. The others' mean misses were: HISS 0.36 eV (17%), r²SCAN 0.39 eV (18%). At the Si and Ge of a channel, its barriers counted from H₂ in the gas were on average 0.33 eV too low (21%), and its energies to free an H atom 0.48 eV too high (18%). Some of the measured barriers count from H₂ dissolved in the oxide, which could move that first error by 0.1 eV (6%) either way. Those are all in Si, SiGe, SiC or SiO₂, and no other material's, passivant's or step's energy was checked. On SiO₂ on strained Si₀.₇₅Ge₀.₂₅(001): The disorder of so small a cell leaves a built-in field of about 0.5 V/nm in the film, in HSE06, which shifts its levels with depth. The alloy's order has two planes of pure Si and two of half Ge in turn, which a trend with depth will follow. The three planes beside interface 2 have no Ge."}, {"for": ["50%: a dangling bond on Si, backed by two Si and one Ge (a model of the Pb1 centre), with Si₀.₅Ge₀.₅"], "about": "Plane-wave PAW DFT, with waves that fade out about a cutoff of 510 eV and end at 561, the one k-point (¼, ¼, ¼) and 0.01 eV of Gaussian smearing. A learned potential proposed each route, and r²SCAN and HSE06 each relaxed its ends and its elastic band, unless a member's note says otherwise. The other hybrids are single points on HSE06's path, and the other functionals on r²SCAN's. Each member has its own lowest route, so the partner atoms can differ, as well as what the series changes. A route has a start and an end. Each is this route's own local minimum, with the reactants or the products side by side, and their lowest form can lie well under it. Against 10 measured activation energies of H₂'s reaction with dangling bonds and of the H's loss, with zero-point terms, HSE06 was 0.35 eV off on average (16% of their size). That missed our marks, but beat predicting no change between like cases. The others' mean misses were: HISS 0.36 eV (17%), r²SCAN 0.39 eV (18%). At the Si and Ge of a channel, its barriers counted from H₂ in the gas were on average 0.33 eV too low (21%), and its energies to free an H atom 0.48 eV too high (18%). Some of the measured barriers count from H₂ dissolved in the oxide, which could move that first error by 0.1 eV (6%) either way. Those are all in Si, SiGe, SiC or SiO₂, and no other material's, passivant's or step's energy was checked. On SiO₂ on strained Si₀.₅Ge₀.₅(001): The disorder of so small a cell leaves a built-in field of about 0.5 V/nm in the film, in HSE06, which shifts its levels with depth."}], "members": [{"member": "0%: a dangling bond on Si, backed by three Si (a model of the Pb1 centre), with Si", "HSE06": 2.04, "HISS": 2.21, "r²SCAN": 1.97, "RPBE": 1.86}, {"member": "25%: a dangling bond on Si, backed by two Si and one Ge (a model of the Pb1 centre), with Si₀.₇₅Ge₀.₂₅", "HSE06": 2.04, "HISS": 2.2, "r²SCAN": 1.98, "RPBE": 1.89}, {"member": "50%: a dangling bond on Si, backed by two Si and one Ge (a model of the Pb1 centre), with Si₀.₅Ge₀.₅", "HSE06": 1.98, "HISS": 2.15, "r²SCAN": 1.92, "RPBE": 1.82}], "agreement": {"margin": 0.05, "all methods": {"on_each_member's_sign": {"agree": 3, "disagree": 0}, "on_each_pair's_order": {"agree": 0, "disagree": 0, "too_close_to_tell": 3}}, "HISS against HSE06": {"on_each_member's_sign": {"agree": 3, "disagree": 0}, "on_each_pair's_order": {"agree": 1, "disagree": 0, "too_close_to_tell": 2}, "mean_difference": 0.167, "mean_absolute_difference_as_percent_of_the_mean_size": 8.3, "mean_absolute_difference_in_changes_between_members_as_percent_of_their_mean_size": null}, "r²SCAN against HSE06": {"on_each_member's_sign": {"agree": 3, "disagree": 0}, "on_each_pair's_order": {"agree": 1, "disagree": 0, "too_close_to_tell": 2}, "mean_difference": -0.0633, "mean_absolute_difference_as_percent_of_the_mean_size": 3.1, "mean_absolute_difference_in_changes_between_members_as_percent_of_their_mean_size": null}, "RPBE against HSE06": {"on_each_member's_sign": {"agree": 3, "disagree": 0}, "on_each_pair's_order": {"agree": 1, "disagree": 0, "too_close_to_tell": 2}, "mean_difference": -0.163, "mean_absolute_difference_as_percent_of_the_mean_size": 8.1, "mean_absolute_difference_in_changes_between_members_as_percent_of_their_mean_size": null}}}, {"quantity": "the top's height over the separated reactants, with the site neutral, any molecule in the gas and any carrier at the band edge of the material that each member names, in eV", "methods_and_checks": [{"for": ["0%: a dangling bond on Si, backed by three Si (a model of the Pb1 centre), with Si"], "about": "Plane-wave PAW DFT, with waves that fade out about a cutoff of 510 eV and end at 561, the one k-point (¼, ¼, ¼) and 0.01 eV of Gaussian smearing. A learned potential proposed each route, and r²SCAN and HSE06 each relaxed its ends and its elastic band, unless a member's note says otherwise. The other hybrids are single points on HSE06's path, and the other functionals on r²SCAN's. Each member has its own lowest route, so the partner atoms can differ, as well as what the series changes. A route has a start and an end. Each is this route's own local minimum, with the reactants or the products side by side, and their lowest form can lie well under it. Against 10 measured activation energies of H₂'s reaction with dangling bonds and of the H's loss, with zero-point terms, HSE06 was 0.35 eV off on average (16% of their size). That missed our marks, but beat predicting no change between like cases. The others' mean misses were: HISS 0.36 eV (17%), r²SCAN 0.39 eV (18%). At the Si and Ge of a channel, its barriers counted from H₂ in the gas were on average 0.33 eV too low (21%), and its energies to free an H atom 0.48 eV too high (18%). Some of the measured barriers count from H₂ dissolved in the oxide, which could move that first error by 0.1 eV (6%) either way. Those are all in Si, SiGe, SiC or SiO₂, and no other material's, passivant's or step's energy was checked. On SiO₂ on Si(001) (model 3): The disorder of so small a cell leaves a built-in field of about 0.5 V/nm in the film, in HSE06, which shifts its levels with depth."}, {"for": ["25%: a dangling bond on Si, backed by two Si and one Ge (a model of the Pb1 centre), with Si₀.₇₅Ge₀.₂₅"], "about": "Plane-wave PAW DFT, with waves that fade out about a cutoff of 510 eV and end at 561, the one k-point (¼, ¼, ¼) and 0.01 eV of Gaussian smearing. A learned potential proposed each route, and r²SCAN and HSE06 each relaxed its ends and its elastic band, unless a member's note says otherwise. The other hybrids are single points on HSE06's path, and the other functionals on r²SCAN's. Each member has its own lowest route, so the partner atoms can differ, as well as what the series changes. A route has a start and an end. Each is this route's own local minimum, with the reactants or the products side by side, and their lowest form can lie well under it. Against 10 measured activation energies of H₂'s reaction with dangling bonds and of the H's loss, with zero-point terms, HSE06 was 0.35 eV off on average (16% of their size). That missed our marks, but beat predicting no change between like cases. The others' mean misses were: HISS 0.36 eV (17%), r²SCAN 0.39 eV (18%). At the Si and Ge of a channel, its barriers counted from H₂ in the gas were on average 0.33 eV too low (21%), and its energies to free an H atom 0.48 eV too high (18%). Some of the measured barriers count from H₂ dissolved in the oxide, which could move that first error by 0.1 eV (6%) either way. Those are all in Si, SiGe, SiC or SiO₂, and no other material's, passivant's or step's energy was checked. On SiO₂ on strained Si₀.₇₅Ge₀.₂₅(001): The disorder of so small a cell leaves a built-in field of about 0.5 V/nm in the film, in HSE06, which shifts its levels with depth. The alloy's order has two planes of pure Si and two of half Ge in turn, which a trend with depth will follow. The three planes beside interface 2 have no Ge."}, {"for": ["50%: a dangling bond on Si, backed by two Si and one Ge (a model of the Pb1 centre), with Si₀.₅Ge₀.₅"], "about": "Plane-wave PAW DFT, with waves that fade out about a cutoff of 510 eV and end at 561, the one k-point (¼, ¼, ¼) and 0.01 eV of Gaussian smearing. A learned potential proposed each route, and r²SCAN and HSE06 each relaxed its ends and its elastic band, unless a member's note says otherwise. The other hybrids are single points on HSE06's path, and the other functionals on r²SCAN's. Each member has its own lowest route, so the partner atoms can differ, as well as what the series changes. A route has a start and an end. Each is this route's own local minimum, with the reactants or the products side by side, and their lowest form can lie well under it. Against 10 measured activation energies of H₂'s reaction with dangling bonds and of the H's loss, with zero-point terms, HSE06 was 0.35 eV off on average (16% of their size). That missed our marks, but beat predicting no change between like cases. The others' mean misses were: HISS 0.36 eV (17%), r²SCAN 0.39 eV (18%). At the Si and Ge of a channel, its barriers counted from H₂ in the gas were on average 0.33 eV too low (21%), and its energies to free an H atom 0.48 eV too high (18%). Some of the measured barriers count from H₂ dissolved in the oxide, which could move that first error by 0.1 eV (6%) either way. Those are all in Si, SiGe, SiC or SiO₂, and no other material's, passivant's or step's energy was checked. On SiO₂ on strained Si₀.₅Ge₀.₅(001): The disorder of so small a cell leaves a built-in field of about 0.5 V/nm in the film, in HSE06, which shifts its levels with depth."}], "members": [{"member": "0%: a dangling bond on Si, backed by three Si (a model of the Pb1 centre), with Si", "HSE06": 2.6, "HISS": 2.86, "r²SCAN": 2.51, "RPBE": 2.36}, {"member": "25%: a dangling bond on Si, backed by two Si and one Ge (a model of the Pb1 centre), with Si₀.₇₅Ge₀.₂₅", "HSE06": 2.67, "HISS": 2.94, "r²SCAN": 2.59, "RPBE": 2.42}, {"member": "50%: a dangling bond on Si, backed by two Si and one Ge (a model of the Pb1 centre), with Si₀.₅Ge₀.₅", "HSE06": 2.65, "HISS": 2.92, "r²SCAN": 2.57, "RPBE": 2.39}], "agreement": {"margin": 0.05, "all methods": {"on_each_member's_sign": {"agree": 3, "disagree": 0}, "on_each_pair's_order": {"agree": 1, "disagree": 0, "too_close_to_tell": 2}}, "HISS against HSE06": {"on_each_member's_sign": {"agree": 3, "disagree": 0}, "on_each_pair's_order": {"agree": 1, "disagree": 0, "too_close_to_tell": 2}, "mean_difference": 0.267, "mean_absolute_difference_as_percent_of_the_mean_size": 10.1, "mean_absolute_difference_in_changes_between_members_as_percent_of_their_mean_size": null}, "r²SCAN against HSE06": {"on_each_member's_sign": {"agree": 3, "disagree": 0}, "on_each_pair's_order": {"agree": 1, "disagree": 0, "too_close_to_tell": 2}, "mean_difference": -0.0833, "mean_absolute_difference_as_percent_of_the_mean_size": 3.2, "mean_absolute_difference_in_changes_between_members_as_percent_of_their_mean_size": null}, "RPBE against HSE06": {"on_each_member's_sign": {"agree": 3, "disagree": 0}, "on_each_pair's_order": {"agree": 1, "disagree": 0, "too_close_to_tell": 2}, "mean_difference": -0.25, "mean_absolute_difference_as_percent_of_the_mean_size": 9.5, "mean_absolute_difference_in_changes_between_members_as_percent_of_their_mean_size": null}}}]}